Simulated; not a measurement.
{"formula": "Y3BiO7", "space_group": "P-1", "property": "point defect", "of": {"defect": "F on O's site", "site": ["O", "2i", 0.4545, 0.3624, 0.6555]}, "method": {"name": "HSE06 supercell at one k-point, with the atoms held where r²SCAN left them after a search in PBEsol, and corrected for its size", "program": "VASP 6.6.1, with our DFT code for the band gap and the permittivities, and pydefect 0.10.1 for the correction"}, "notes": ["Only the nearest neighbours are listed, so longer bonds may be left out.", "In such a compound of Bi, HSE06's gap may be too wide as well as too narrow, and the levels' depths err with it.", "The remaining notes are on the crystal's structure and ground state.", "The gap in r²SCAN is typically 20 to 30% too narrow, by our tests."], "caution": "Some of these results are doubtful; see the notes after them.", "structure": {"cell": {"a": 6.497, "b": 6.488, "c": 7.643, "alpha": 73.1, "beta": 89.69, "gamma": 81.3}, "sites": [["Y", "2i", 0.2651, 0.4768, 0.3869], ["Y", "2i", 0.271, 0.4629, 0.8827], ["Y", "2i", 0.462, 0.9944, 0.2516], ["Bi", "1a", 0, 0, 0], ["Bi", "1b", 0, 0, 0.5], ["O", "2i", 0.0672, 0.6517, 0.6206], ["O", "2i", 0.0741, 0.6708, 0.0366], ["O", "2i", 0.1209, 0.9013, 0.2754], ["O", "2i", 0.2964, 0.0712, 0.5145], ["O", "2i", 0.2996, 0.0759, 0.9517], ["O", "2i", 0.4436, 0.3515, 0.1671], ["O", "2i", 0.4545, 0.3624, 0.6555]], "relaxed_in": "r²SCAN", "starting_structure": "a guess, made by putting other elements into another crystal's structure, and relaxing or resizing it with learned potentials"}, "values": {"host_band_gap_eV": 3.05, "stable_charges": null, "transition_levels": [{"charges": "+1/-1", "above_valence_band_eV": null, "below_conduction_band_eV": null}]}, "ground_state": {"method": "r²SCAN", "program": "our DFT code", "energy_above_hull_meV_per_atom": 0, "magnetic_order": "none"}, "notes_on_the_results": {"notes": ["Charges from +1 to −1 were calculated, in a supercell of 66 atoms whose images lie 9.9 Å apart. There, at one mean-value k-point, away from Γ, VASP relaxed 13 defect structures with PBEsol, and then, with r²SCAN, the best at each charge that the defect held. A relaxation stops, often at its first step in the second functional, once it is predicted to gain under 4 meV more in the first or 8 meV in the second, and that gain is counted. One that runs out of steps may have up to 50 meV left. The size correction (after Kumagai and Oba) uses a static permittivity of 15 to 21 by axis. Of three sites it is on the one that is lowest at a charge of +1, by 0.34 and 0.71 eV in PBEsol. Its other charges were started only there, and on another site its levels may differ. Of the seven sites that O has, only three were calculated.", "VASP then ran HSE06 on two of the defect's structures and on the perfect cell, with the atoms held. Those are the states that were stable in r²SCAN or might become so, and the hybrid hasn't tested any other charge. The valence-band top is the perfect cell's highest level, moved by r²SCAN's step from its k-point to the true top, and the gap of 3.0 eV is HSE06's by our DFT code. These values leave out spin–orbit coupling, which widens the ground state's gap by 0.04 eV.", "The study in r²SCAN has these doubts. At a charge of −1, but for the move of the conduction-band bottom to HSE06's, electrons are bound hardly more deeply than in the perfect crystal, if at all, and may lie on the host. So that charge isn't counted. Whether a charge more negative than 0 is stable isn't known, since that turns on an energy that this method can't give. The hybrid ran only on its structures, so a level beside a charge of −1 isn't settled here either.", "As the Fermi level rises through the gap, the defect's charge seems to go from +1 to −1. (+1/−1) isn't settled: at a charge of 0, the search for a trapped electron found only one that has at most a quarter of its orbital on any one atom, and whose depth this method can't give. Such a carrier can still be a small polaron that one atom shares with its neighbours. By r²SCAN or r²SCAN+rVV10, with the self-interaction taken out, most that we examined had over two thirds of their orbital on seven atoms. Whatever that state's energy, the charges +1 and −1 cross 2.10 eV above the valence-band top and 0.95 eV below the conduction-band bottom, so the donor level is at least that deep. The charge of −1 may not be stable at all, since the state at a charge of 0 may lie lower.", "Counting from the valence-band top, the study from r²SCAN's energies, in the same gap, has (+1/−1) unsettled at 2.19 eV. Not all of that study's levels are settled.", "At a charge of +1, it has 4 Y at 2.27 to 2.53 Å and 4 O at 2.58 to 2.70 Å, where O had 4 Y at 2.20 to 2.29 Å and 4 O at 2.65 to 2.77 Å. At a charge of −1, it has 4 Y at 2.26 to 2.75 Å and 4 O at 2.61 to 2.67 Å, where O had 4 Y at 2.20 to 2.29 Å and 4 O at 2.65 to 2.77 Å.", "The remaining notes are on the crystal's structure and ground state.", "Learned potentials relaxed some other structures of this formula and put them higher, and DFT didn't calculate them, so one may still be lower."], "on_the_method": {"known_error": "Twenty donors' levels were 0.13 eV from measured ones on average, but the eight deeper than 0.1 eV were 0.3 off and the worst 1.2."}}, "run_times": {"this_property": ["Our DFT code, r²SCAN single point (22 atoms, 36 k-points): 11 s on 4 vCPUs (AMD EPYC).", "Our DFT code, HSE06 single point with band energies (22 atoms, 36 k-points, bands at 1 k-point): 3.3 min on 16 vCPUs (AMD EPYC).", "Our DFT code, r²SCAN single point with band energies (22 atoms, 75 k-points, bands at 4 k-points): 8 s on 16 vCPUs (AMD EPYC).", "Our DFT code, r²SCAN DFPT Γ-point phonons, permittivity and Born charges with their ground state (22 atoms, 60 k-points, further k-points of its own for the field's response): 93 s on 16 vCPUs (AMD EPYC).", "pydefect, finite-size charge corrections, 22 runs: 2 to 4 s each on 4 vCPUs, summing to 56 s.", "Its runs, timed or not, include those on the perfect crystal, and the semilocal search for the defect's structures."]}}